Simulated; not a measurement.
{"formula": "Na6FeBr6Cl2", "space_group": "Fm-3m", "property": "magnetic ordering temperature, exchange couplings and magnons", "method": {"name": "r²SCAN+U+rVV10 (U = 2.5 eV on Fe) fit to collinear orders' energies, with a classical Monte Carlo", "program": "The DFT code and UppASD 6.0.2", "known_error": "On oxides and fluorides with a U it was mostly too low, and came within a quarter of the measured ordering temperature for 7 of 9 in our first test but only 1 of 11 in a second, where it gave 0.1 to 2 times the measured one, and it was far too high for a ferromagnetic iodide."}, "notes": ["The couplings are from the energies of collinear orders, with the relaxed crystal held. 15 runs were made, in cells of up to 60 atoms. The k-meshes have 18 to 36 points.", "The Curie–Weiss temperature is much rougher than an ordering temperature, and can have the wrong sign where couplings compete.", "A coupling's neighbours are the number of such pairs that an atom of its first site has, on average.", "With the same couplings, quantum spins S would have mean-field and Curie–Weiss temperatures (S + 1)/S times as large as these classical ones.", "With a U the couplings and magnons may still be too strong. Classical spins order too low, which can hide that in the temperature.", "The remaining notes are on the crystal's structure and ground state.", "In our tests on five chlorides and bromides, the gap in r²SCAN with a U was up to 1.5 eV too narrow.", "r²SCAN+U+rVV10 can choose the wrong magnetic order, or give one to a crystal that really has none."], "caution": "Some of these results are doubtful; see the notes after them.", "structure": {"cell": {"a": 11.507}, "sites": [["Na", "24d", 0, 0.25, 0.25], ["Fe", "4a", 0, 0, 0], ["Br", "24e", 0.2325, 0, 0], ["Cl", "8c", 0.25, 0.25, 0.25]], "relaxed_in": "r²SCAN+U+rVV10 (U = 2.5 eV on Fe)", "starting_structure": "a calculated one, made by putting other elements into a structure from the Materials Project or the Crystallography Open Database and relaxing it with the learned potential PET-OMat"}, "values": {"neel_temperature_K": 0.8, "mean_field_temperature_K": 1.9, "curie_weiss_temperature_K": -4.9, "model_keeps_the_order": true, "magnon_bandwidth_meV": 0.44, "mean_spins_with_what_they_induce_μB": {"Fe": 4.0}, "chief_couplings": [{"pair": "Fe–Fe", "distance_Å": 8.12, "neighbours": 2, "spins": "opposed", "J_meV": -0.12}, {"pair": "Fe–Fe", "distance_Å": 8.14, "neighbours": 2, "spins": "opposed", "J_meV": -0.12}, {"pair": "Fe–Fe", "distance_Å": 8.14, "neighbours": 8, "spins": "half opposed", "J_meV": -0.1}]}, "ground_state": {"method": "r²SCAN+U+rVV10", "program": "dft", "energy_above_hull_meV_per_atom": 14, "magnetic_order": "antiferromagnetic"}, "notes_on_the_results": {"notes": ["They are fitted to E = −Σ J e·e over pairs of unit vectors, so a positive J favours parallel spins. There are 4 couplings, out to 8.1 Å, which take in those of longer bonds. The fit misses the energies by 0.00 meV per spin, where those energies span 0.89 meV per spin. Its orbitals' filling has less symmetry than its atoms, so pairs that only the atoms' symmetry relates have couplings of their own, and the spins' order is given its best orientation to the orbitals. The model keeps that filling at every temperature.", "All of one atom's couplings add up to: Fe +0.50 meV. In such a sum each counts as positive where it favours this order. In the model, parallel spins lie 0.88 meV per spin above this order, with the structure held.", "In the model this order is stable against every small turn, so no spiral, canting or other order lies lower.", "In one direction its order has next to no stiffness, since its layers or chains are hardly coupled or since couplings cancel, and a lone layer or chain of such spins never quite orders. So the Monte Carlo's figure is only an estimate: the temperature at which the order spreads across the finite sample that was simulated, or across one of its layers. Whether and where the real crystal orders would depend on its anisotropy and on quantum fluctuations, which are left out. Couplings that oppose this order cancel 44% of those that favour it. The Monte Carlo's figure is sensitive to errors in that share.", "The magnons are from linear spin-wave theory without anisotropy, and long waves travel at 0.39 km/s in the fastest direction and 0.01 in the slowest. But the long waves depend too much on distant couplings for that to be given as a value.", "The remaining notes are on the crystal's structure and ground state.", "The spins lie 8.1 Å or more apart and hardly couple, so they would be paramagnetic at all but the lowest temperatures."]}, "run_times": {"this_property": ["r²SCAN+U+rVV10 single point, 15 runs (spin-polarised): from 18 s (30 atoms, 36 k-points) to 12 min (60 atoms, 30 k-points) on 16 vCPUs (Intel Xeon), summing to 63 min.", "UppASD, classical Heisenberg Monte Carlo temperature scan with the model's ground state and spin waves (2 spins and 12 couplings per cell, supercells of some thousands of spins): 34 s on 16 vCPUs (AMD EPYC).", "Together these used 17 vCPU-hours."]}}